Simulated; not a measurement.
{"formula": "OF2", "space_group": "Pnma", "property": "electric field gradients and quadrupole couplings", "method": {"name": "r²SCAN+rVV10", "program": "dft", "known_error": "In our tests on 74 crystals, 83 quadrupole couplings of various elements lay typically 10% from the measured ones, and within 25% four times in five, though small ones can be far off."}, "notes": ["The gradients are for atoms at rest. Vzz is the tensor's principal value of largest size. A coupling is the size of eQVzz/h, for the isotope's tabulated quadrupole moment Q (Stone, IAEA, INDC(NDS)-0833, 2021). A site's number counts its element's sites in the structure's order.", "The remaining notes are on the crystal's structure and ground state.", "In a crystal of molecules, the gap in r²SCAN+rVV10 was typically 35 to 45% narrower than by G₀W₀ in our tests."], "structure": {"cell": {"a": 9.57, "b": 3.085, "c": 5.317}, "sites": [["O", "4c", 0.1208, 0.25, 0.0799], ["F", "4c", 0.047, 0.25, 0.3081], ["F", "4c", 0.2612, 0.25, 0.1549]], "relaxed_in": "r²SCAN+rVV10", "starting_structure": "a calculated one from the Materials Project"}, "values": {"sites": {"O": {"Vzz_1e21_V_per_m2": -47.1, "asymmetry": 0.29, "Vzz_axis": "along b", "isotope": "17O", "quadrupole_coupling_size_MHz": 29.2, "highest_NQR_line_MHz": 8.61}, "F1": {"Vzz_1e21_V_per_m2": 49.1, "asymmetry": 0.15}, "F2": {"Vzz_1e21_V_per_m2": 49.3, "asymmetry": 0.15}}}, "ground_state": {"method": "r²SCAN+rVV10", "program": "dft", "energy_above_hull_meV_per_atom": 82, "magnetic_order": "none"}, "notes_on_the_results": {"notes": ["By Löwdin's projections, O's p orbital along the axis of Vzz holds 1.99 electrons, and the two across it 0.97 each on average. These counts move charge from anions to cations, so they compare only between sites with like neighbours, and to about 0.03 electron. In our tests such counts followed large changes of a gradient, but not always those of about 10%."]}, "run_times": {"this_property": ["r²SCAN+rVV10 single point with electric field gradients (12 atoms, 240 k-points): 12 s on 4 vCPUs (Intel Xeon).", "r²SCAN+rVV10 single point (12 atoms, 240 k-points): 7 s on 4 vCPUs (AMD EPYC).", "Together these used 76 vCPU-seconds."]}}